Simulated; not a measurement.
{"material": "GaN with Zn on 12.5% of the cation sites and Mo on 4.17% of the cation sites, stress-free", "wanted": "its permittivity, stiffness and piezoelectric constants", "series": ["GaN with 3n Zn on cation sites and n Mo on cation sites, in a cell of 48 formula units, stress-free: the number n changes"], "method": "Plane-wave PAW DFT in our DFT code, at 0 K, in a neutral periodic cell of 48 formula units, Ga40Zn6Mo2N48, with a smooth cutoff centred at 570 eV (510 in HSE06). Structures were searched with the learned potential PET-MAD, and relaxed on the forces of r²SCAN+rVV10. The cations are in one fixed quasi-random arrangement. The cell's a and c are relaxed, and it keeps its hexagonal shape. Values in r²SCAN, PBEsol, LDA and HSE06 are each relaxed again in that functional, on its own lattice. Gaps are between the last filled and the first empty level on four k-points that include Γ, after a search for lower electronic states. Optical permittivities and Born charges are by perturbation theory, on k-points that our DFT code refines. The ions' harmonic response, the stiffness and the Berry phases are by finite differences on a shifted 2×2×2 k-mesh, and in HSE06 on those four points.", "definitions": "Permittivities are relative and at fixed strain, stiffnesses are at fixed field, and piezoelectric constants are the proper ones. All are those of one domain, with no part from moving walls, hopping defects or a change of phase. Axis 3 is c, from a cation to the anion that it bonds along c, and the tensors are averaged about it. d33f = e33/C33 and e31f = e31 − e33·C13/C33 are a clamped film's, kt² = e33²/(e33² + ε₀·ε33·C33), and the sound speed is the longitudinal one at open circuit. The effective polar frequency is that at which one vibration with all the Born charges' strength would give the ions' part of the permittivity. The shifts are means along axis 3, for a field or a strain along it, and linearity is tested only there. Coordinations are Hoppe's effective ones.", "known_errors": ["Mean errors of r²SCAN+rVV10 against measurements at room temperature, with marks that were set beforehand: undoped wurtzites' stiffness, 5% on 15 values (mark 10%); undoped wurtzites' piezoelectric constants, 17% on 6 values (mark 20%); undoped wurtzites' static permittivity, 8% on 5 values (mark 15%); d33 in wurtzite alloys other than AlScN, 57% on 4 values (mark 30%), which misses; their gain in d33, 37% on 6 changes with doping (mark 50%); wurtzites' optical permittivity, 12% on 11 values (mark 10%) and 37% on 5 changes with doping (mark 50%), which misses.", "For GaN alone, the sizes were off by these amounts: static permittivity +0 to +1% (2 values); stiffness −2 to +5% (5 values); optical permittivity +1% (1 value).", "Most alloys' measured values are films' or resonators', and laboratories differ by up to about half, so that error may not all be the method's. Strained films, GaN's piezoelectric constants and hosts other than AlN, GaN and ZnO weren't checked against measurements.", "Against denser k-meshes, in three alloys, the semilocal permittivities, stiffnesses and e33 moved by 0.2% at most, and the shears' e by under 2%.", "In 8 polar cells VASP, along our DFT code's patterns of shifts, differed on average by 12.6% in the ions' part of ε33, 1.2% in e33 and 0.3% in C33.", "In 12 nitride alloys, the standard deviation between two or three quasi-random arrangements was 0 to 8% in e33, 1 to 12% in d33f and 0 to 5% in ε33."], "doubts": ["Some of these results are doubtful; see the notes after them."], "phases": {"wurtzite": {"static_permittivity_33": {"r²SCAN+rVV10": 13.22, "r²SCAN": 13.39, "PBEsol": 14.29, "LDA": 13.76, "HSE06": 12.98}, "static_permittivity_11": {"r²SCAN+rVV10": 11.21, "r²SCAN": 11.29, "PBEsol": 12.07, "LDA": 11.68, "HSE06": 10.77}, "optical_permittivity_33": {"r²SCAN+rVV10": 6.47, "r²SCAN": 6.43, "PBEsol": 7.21, "LDA": 7.12, "HSE06": 5.72}, "optical_permittivity_11": {"r²SCAN+rVV10": 6.14, "r²SCAN": 6.1, "PBEsol": 6.84, "LDA": 6.73, "HSE06": 5.49}, "e33_C_per_m2": {"r²SCAN+rVV10": 0.82, "r²SCAN": 0.72, "PBEsol": 0.79, "LDA": 0.88, "HSE06": 0.7}, "e31_C_per_m2": {"r²SCAN+rVV10": -0.42, "r²SCAN": -0.38, "PBEsol": -0.42, "LDA": -0.46, "HSE06": -0.36}, "e15_C_per_m2": {"r²SCAN+rVV10": -0.25, "r²SCAN": -0.22, "PBEsol": -0.23, "LDA": -0.26, "HSE06": -0.22}, "d33_pm_per_V": {"r²SCAN+rVV10": 3.3, "r²SCAN": 2.9, "PBEsol": 3.4, "LDA": 3.5, "HSE06": 2.8}, "d31_pm_per_V": {"r²SCAN+rVV10": -1.6, "r²SCAN": -1.4, "PBEsol": -1.7, "LDA": -1.8, "HSE06": -1.4}, "d15_pm_per_V": {"r²SCAN+rVV10": -2.9, "r²SCAN": -2.5, "PBEsol": -2.9, "LDA": -3.1, "HSE06": -2.5}, "d33f_pm_per_V": {"r²SCAN+rVV10": 2.36, "r²SCAN": 2.11, "PBEsol": 2.4, "LDA": 2.51, "HSE06": 2.05}, "e31f_C_per_m2": {"r²SCAN+rVV10": -0.65, "r²SCAN": -0.58, "PBEsol": -0.64, "LDA": -0.72, "HSE06": -0.56}, "thickness_coupling_kt2_percent": {"r²SCAN+rVV10": 1.6, "r²SCAN": 1.3, "PBEsol": 1.5, "LDA": 1.8, "HSE06": 1.2}, "C33_GPa": {"r²SCAN+rVV10": 347, "r²SCAN": 342, "PBEsol": 328, "LDA": 352, "HSE06": 342}, "C11_GPa": {"r²SCAN+rVV10": 329, "r²SCAN": 326, "PBEsol": 311, "LDA": 332, "HSE06": 330}, "C12_GPa": {"r²SCAN+rVV10": 133, "r²SCAN": 128, "PBEsol": 125, "LDA": 136, "HSE06": 128}, "C13_GPa": {"r²SCAN+rVV10": 99, "r²SCAN": 95, "PBEsol": 93, "LDA": 102, "HSE06": 95}, "C44_GPa": {"r²SCAN+rVV10": 84, "r²SCAN": 85, "PBEsol": 79, "LDA": 84, "HSE06": 88}, "sound_speed_along_c_km_per_s": {"r²SCAN+rVV10": 7.62, "r²SCAN": 7.58, "PBEsol": 7.42, "LDA": 7.59, "HSE06": 7.58}, "gap_eV": {"r²SCAN+rVV10": 0.71, "r²SCAN": 0.74, "PBEsol": 0.54, "LDA": 0.47, "HSE06": 1.72}, "lattice_constants_A": {"r²SCAN+rVV10": [3.2, 5.192], "r²SCAN": [3.208, 5.204], "PBEsol": [3.204, 5.202], "LDA": [3.174, 5.154], "HSE06": [3.21, 5.201]}, "what_explains_them_in_r²SCAN+rVV10": {"c_over_a": 1.622, "mean_u": 0.378, "least_and_most_buckling_of_a_column_A": [0.54, 0.69], "volume_per_cation_site_A3": 23.03, "density_g_per_cm3": 6.077, "by_element": {"Ga": {"coordination": 3.9, "bond_A": 1.941, "bader_charge_e": 1.66, "born_charge_11_33_e": [2.71, 2.83], "shift_against_N_pm_per_MV_per_cm": 0.3, "shift_against_N_pm_per_percent_of_strain": 0.83}, "Zn": {"coordination": 3.9, "bond_A": 2.016, "bader_charge_e": 1.12, "born_charge_11_33_e": [1.94, 2.11], "shift_against_N_pm_per_MV_per_cm": 0.38, "shift_against_N_pm_per_percent_of_strain": 0.88}, "Mo": {"coordination": 3.9, "bond_A": 1.871, "bader_charge_e": 2.25, "born_charge_11_33_e": [3.33, 4.33], "shift_against_N_pm_per_MV_per_cm": 0.12, "shift_against_N_pm_per_percent_of_strain": 1.49}, "N": {"coordination": 3.9, "bond_A": 1.947, "bader_charge_e": -1.62, "born_charge_11_33_e": [-2.64, -2.8]}}, "effective_polar_frequency_11_33_per_cm": [511, 469], "ions'_part_of_the_permittivity_33": {"linear": 6.75, "between fields of ±1 MV/cm": 6.75}, "with_the_ions_clamped": {"e33_C_per_m2": -0.89, "C33_GPa": 440}, "ions'_part_of_e33_C_per_m2": {"linear": 1.71, "between strains of ±0.5%": 1.71}}}}, "changes": {"from": "GaN, stress-free", "the wurtzite phase's static permittivity along c": {"r²SCAN+rVV10": 2.68, "r²SCAN": 2.76, "PBEsol": 3.1, "LDA": 3.06, "HSE06": 2.7, "methods_agree_on_the_sign": "yes"}, "the wurtzite phase's e33, in C/m²": {"r²SCAN+rVV10": 0.03, "r²SCAN": -0.01, "PBEsol": 0.04, "LDA": 0.07, "HSE06": -0.07, "methods_agree_on_the_sign": "no"}, "the wurtzite phase's d33 with its plane clamped, in pm/V": {"r²SCAN+rVV10": 0.4, "r²SCAN": 0.29, "PBEsol": 0.44, "LDA": 0.53, "HSE06": 0.13, "methods_agree_on_the_sign": "yes"}, "the wurtzite phase's thickness coupling kt², in %": {"r²SCAN+rVV10": 0.0, "r²SCAN": -0.1, "PBEsol": 0.0, "LDA": 0.1, "HSE06": -0.4, "methods_agree_on_the_sign": "too close to tell"}, "the wurtzite phase's C33, in GPa": {"r²SCAN+rVV10": -57, "r²SCAN": -57, "PBEsol": -54, "LDA": -57, "HSE06": -59, "methods_agree_on_the_sign": "yes"}}, "r²SCAN+rVV10_structure_of_the_wurtzite_phase": {"cell_A": [[9.601, 0.0, 0.0], [0.0, 11.087, 0.0], [0.0, 0.0, 10.385]], "fractional_positions": {"Ga": "0.0070 0.0026 0.0043; 0.1653 0.2518 0.0034; 0.9995 0.1666 0.2526; 0.1647 0.4170 0.2520; 0.0023 0.9996 0.4982; 0.1664 0.2518 0.4978; 0.0002 0.1657 0.7495; 0.1604 0.4138 0.7517; 0.0013 0.5019 0.0033; 0.1673 0.7487 0.0045; 0.0033 0.6660 0.2501; 0.1658 0.9130 0.2529; 0.0005 0.5007 0.4974; 0.1679 0.7509 0.4992; 0.0030 0.6685 0.7496; 0.1668 0.9146 0.7484; 0.3260 0.0017 0.0040; 0.4932 0.2488 0.0063; 0.3299 0.1667 0.2534; 0.5001 0.4195 0.2501; 0.4980 0.2500 0.4890; 0.3257 0.1625 0.7509; 0.3251 0.5039 0.0069; 0.4982 0.7389 0.0074; 0.4881 0.9090 0.2547; 0.4999 0.7495 0.4991; 0.4981 0.9170 0.7401; 0.8411 0.2545 0.0057; 0.6690 0.1761 0.2523; 0.6662 0.9981 0.4949; 0.8352 0.2520 0.4982; 0.6721 0.1650 0.7438; 0.8392 0.4165 0.7499; 0.6730 0.5018 0.0060; 0.8354 0.7415 0.0058; 0.8435 0.9098 0.2526; 0.6683 0.5013 0.4885; 0.8338 0.7472 0.4974; 0.6667 0.6750 0.7500; 0.8358 0.9154 0.7402", "Zn": "0.3318 0.9990 0.4990; 0.3335 0.6661 0.2540; 0.3320 0.5033 0.4853; 0.3324 0.6758 0.7497; 0.8337 0.4204 0.2526; 0.6647 0.6657 0.2525", "Mo": "0.5004 0.4151 0.7478; 0.6675 0.9994 0.9970", "N": "0.0000 0.0013 0.1887; 0.1645 0.2484 0.1889; 0.9990 0.1660 0.4404; 0.1602 0.4144 0.4386; 0.9996 0.0012 0.6893; 0.1654 0.2496 0.6888; 0.0000 0.1664 0.9379; 0.1657 0.4159 0.9375; 0.0053 0.5025 0.1862; 0.1622 0.7532 0.1872; 0.9998 0.6662 0.4386; 0.1602 0.9154 0.4370; 0.0013 0.5014 0.6891; 0.1604 0.7531 0.6868; 0.0001 0.6670 0.9369; 0.1660 0.9164 0.9382; 0.3315 0.0018 0.1888; 0.4995 0.2471 0.1890; 0.3321 0.1721 0.4384; 0.5066 0.4139 0.4386; 0.3330 0.0003 0.6969; 0.5002 0.2500 0.6914; 0.3323 0.1674 0.9393; 0.4993 0.4136 0.9309; 0.3325 0.4908 0.1881; 0.5008 0.7558 0.1850; 0.3338 0.6734 0.4464; 0.5063 0.9159 0.4363; 0.3421 0.4874 0.7001; 0.5062 0.7547 0.6889; 0.3326 0.6653 0.9422; 0.5061 0.9216 0.9413; 0.6683 0.0010 0.1737; 0.8346 0.2439 0.1875; 0.6679 0.1656 0.4386; 0.8338 0.4166 0.4488; 0.6678 0.0013 0.6882; 0.8335 0.2506 0.6901; 0.6655 0.1637 0.9392; 0.8339 0.4161 0.9367; 0.6606 0.4956 0.1842; 0.8388 0.7516 0.1872; 0.6675 0.6664 0.4476; 0.8336 0.9168 0.4383; 0.6618 0.4996 0.6947; 0.8350 0.7500 0.6891; 0.6678 0.6660 0.9369; 0.8292 0.9191 0.9386"}}, "notes_on_the_results": {"doubts": ["In PBEsol and LDA the wurtzite phase's gap is under 0.6 eV, where a functional's error in the gap can weigh heavily on the responses."]}, "run_times": ["one phase's search with PET-MAD, and its r²SCAN+rVV10 relaxations in our DFT code, 2 runs (96 atoms): 136 to 173 s each on 8 vCPUs (AMD EPYC).", "r²SCAN+rVV10 relaxations and responses to fields and strains, for 1 phase, in our DFT code (96 atoms): 4,239 s on 16 vCPUs (AMD EPYC).", "the phases relaxed again in r²SCAN, in our DFT code, with steps from PET-MAD (96 atoms): 160 s on 8 vCPUs (Intel Xeon).", "r²SCAN relaxations and responses to fields and strains, for 1 phase, in our DFT code (96 atoms): 5,476 s on 16 vCPUs (Intel Xeon 6975P-C).", "the phases relaxed again in PBEsol, in our DFT code, with steps from PET-MAD (96 atoms): 73 s on 8 vCPUs (Intel Xeon).", "PBEsol relaxations and responses to fields and strains, for 1 phase, in our DFT code (96 atoms): 5,200 s on 16 vCPUs (Intel Xeon).", "the phases relaxed again in LDA, in our DFT code, with steps from PET-MAD (96 atoms): 87 s on 8 vCPUs (AMD EPYC 9755).", "LDA relaxations and responses to fields and strains, for 1 phase, in our DFT code (96 atoms): 3,007 s on 16 vCPUs (AMD EPYC).", "HSE06 relaxations and responses to fields and strains, for 1 phase, in our DFT code (96 atoms): 17,611 s on 16 vCPUs (AMD EPYC 9755)."]}